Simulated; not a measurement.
{"formula": "Ta", "space_group": "Im-3m", "property": "relaxed structure and ground state", "method": {"name": "r²SCAN+rVV10", "program": "dft", "spin_orbit_shift_from": {"band gap": "r²SCAN+rVV10+SOC"}, "in_general": "The crystal is relaxed with density functional theory in a plane-wave PAW code, using r²SCAN+rVV10, with spin. That is r²SCAN, a meta-GGA functional, with the nonlocal rVV10 term for dispersion forces. DFT starts from a learned potential's guess (PET-MAD or PET-OMat) where that lies near the starting structure, and from the starting structure too where the guess goes far. A few collinear magnetic orders are tried wherever a moment survives, and the relaxation keeps the starting symmetry unless such an order lowers it. All this is at 0 K, for perfectly ordered crystals, without zero-point energy, spin–orbit coupling or a Hubbard U."}, "values": {"volume_Å3_per_atom": 17.88, "density_g_per_cm3": 16.8, "formation_energy_eV_per_atom": -0.001, "cohesive_energy_eV_per_atom": 8.34, "band_gap_eV": 0.0, "formation_energy_with_spin_orbit_eV_per_atom": -0.001, "band_gap_with_spin_orbit_eV": 0.0, "magnetic_order": "none"}, "structure": {"cell": {"a": 3.295}, "sites": [["Ta", "2a", 0, 0, 0]], "relaxed_in": "r²SCAN+rVV10", "starting_structure": "a measured one from the Crystallography Open Database", "before_relaxation": {"space_group": "Im-3m", "cell": {"a": 3.303}, "sites": [["Ta", "2a", 0, 0, 0]]}}, "measured": ["Measured at an unlisted temperature: a = 3.303 Å (Mueller, Scripta Metallurgica, 1977; COD 1541266). The relaxed volume is 0.7% smaller."], "notes_on_the_results": {"notes": ["Relaxed Ta: space group Im-3m, 1 atom in the primitive cell, 17.88 Å³ per atom, 16.80 g/cm³", "Neighbours: Ta has 14 Ta (8 at 2.85 and 6 at 3.29 Å).", "Formation energy: −0.001 eV per atom, from bcc Ta (space group Im-3m).", "Magnetism: no moments. No lower state came from starting with parallel or opposed spins.", "Band gap (r²SCAN+rVV10): none, so it is a metal. The density of states at the Fermi level, averaged over about 0.1 eV, is 1.21 per eV per atom.", "In r²SCAN+rVV10 it is a metal with spin–orbit coupling and without it. The coupling raises the density of states at the Fermi level by 0.04 per eV per atom, to 1.25.", "In r²SCAN+rVV10 the coupling hardly changes the formation energy."]}, "run_times": {"this_calculation": ["r²SCAN+rVV10 single point, 7 runs: from 1 s (1 atom, 15×15×15 k-mesh, light settings) to 9 s (2 atoms, 2,048 k-points, spin-polarised, light settings) on 4 vCPUs (AMD EPYC), summing to 21 s.", "r²SCAN+rVV10 relaxation, 2 runs (1 atom): 5 s (17×17×17 k-mesh, 5 steps) and 6 s (23×23×23 k-mesh, 4 steps) on 4 vCPUs (AMD EPYC).", "r²SCAN+rVV10 single point with band energies (1 atom, 14×14×14 k-mesh, bands at 376 k-points): 3 s on 4 vCPUs (AMD EPYC).", "r²SCAN+rVV10 single point with density of states (1 atom, 20×20×20 k-mesh): 2 s on 4 vCPUs (AMD EPYC).", "r²SCAN+rVV10+SOC single point with density of states (1 atom, 20×20×20 k-mesh): 7 s on 4 vCPUs (AMD EPYC).", "Together these used 2.9 vCPU-minutes."]}}